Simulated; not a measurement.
{"formula": "K2SrCdSb2", "space_group": "Pmc2_1", "property": "Mössbauer parameters", "of": {"nucleus": "121Sb"}, "method": {"name": "r²SCAN+rVV10", "program": "dft", "known_error": "In our tests its isomer shifts missed 16 measured ones by 0.5 mm/s on average, and its quadrupole couplings missed 83 measured ones of various elements, three of them Sb's, by 10% in the median."}, "notes": ["The parameters are for atoms at rest. Velocities are for the γ ray of 37.13 keV. The coupling is eQVzz, for the ground level's tabulated quadrupole moment Q of −543 mb (Stone, IAEA, INDC(NDS)-0833, 2021). A site's number counts its element's sites in the structure's order.", "The isomer shift is against InSb, from the density at the nucleus by a straight line that is fitted to the measured shifts of 16 sites. In our tests that line put InSb itself at +0.47 mm/s, and not at zero. How well it ranks similar crystals hasn't been tested.", "Spin–orbit coupling is left out, which can move the gradients at and beside Sb. In our tests it moved some heavy elements' by next to nothing, and Bi's in Bi₂Se₃ by over half.", "Where the asymmetry is near 1, the signs and Vzz's axis say little.", "The remaining notes are on the crystal's structure and ground state.", "Without spin–orbit coupling, a narrow gap in r²SCAN+rVV10 of a compound of Sb, Te, Hg or Tl can be too wide as well as too narrow.", "With spin–orbit coupling a gap in r²SCAN+rVV10 is usually too narrow, so it needn't be nearer the real one than the gap without."], "structure": {"cell": {"a": 4.942, "b": 9.827, "c": 8.185}, "sites": [["K", "2a", 0, 0.1616, 0], ["K", "2b", 0.5, 0.0761, 0.3141], ["Sr", "2a", 0, 0.4544, 0.343], ["Cd", "2b", 0.5, 0.3241, 0.6884], ["Sb", "2a", 0, 0.1844, 0.5904], ["Sb", "2b", 0.5, 0.3898, 0.0576]], "relaxed_in": "r²SCAN+rVV10", "starting_structure": "a calculated one from the Materials Project"}, "values": {"sites": {"Sb1": {"isomer_shift_mm_per_s": 0.89, "quadrupole_coupling_mm_per_s": 8.45, "Vzz_1e21_V_per_m2": -19.3, "asymmetry": 0.76, "Vzz_axis": "at 88° to its shortest bond (to Cd)"}, "Sb2": {"isomer_shift_mm_per_s": 1.03, "quadrupole_coupling_mm_per_s": -8.52, "Vzz_1e21_V_per_m2": 19.4, "asymmetry": 0.95, "Vzz_axis": "at 29° to its shortest bond (to Cd)"}}, "mean_isomer_shift_mm_per_s": 0.96}, "ground_state": {"method": "r²SCAN+rVV10", "program": "dft", "energy_above_hull_meV_per_atom": 0, "magnetic_order": "none"}, "notes_on_the_results": {"notes": ["By Löwdin's projections, Sb1's valence shell holds 1.71 s and 4.56 p electrons, of which the p orbital along the axis of Vzz holds 1.63 electrons, and the two across it 1.47 each on average; Sb2's valence shell holds 1.61 s and 4.37 p electrons, of which the p orbital along the axis of Vzz holds 1.38 electrons, and the two across it 1.49 each on average. These counts move charge from anions to cations, so they compare only between sites with like neighbours, and to about 0.03 electron. In our tests an imbalance of under 0.2 electron followed the gradient poorly. In a few test crystals an s electron was worth about −19 mm/s of shift, and a p electron +1."]}, "run_times": {"this_property": ["r²SCAN+rVV10 single point with electric field gradients (12 atoms, 108 k-points): 48 s on 4 vCPUs (AMD EPYC).", "r²SCAN+rVV10 single point (12 atoms, 108 k-points): 54 s on 4 vCPUs (AMD EPYC).", "Together these used 6.8 vCPU-minutes."]}}